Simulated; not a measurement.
{"formula": "Au8Ga2Ge", "space_group": "C2/m", "property": "band gap", "method": {"name": "HSE06, without phonons or spin–orbit coupling", "program": "dft", "known_error": "In our tests HSE06 closed several narrow gaps, of up to 0.3 eV, and an optical one of 0.75 eV. A zero can also be false where the real crystal has a lower symmetry."}, "values": {"band_gap_eV": 0.0, "band_gap_with_spin_orbit_eV": null}, "structure": {"cell": {"a": 15.561, "b": 3.304, "c": 7.757, "beta": 92.93}, "sites": [["Au", "4i", 0.0961, 0, 0.5295], ["Au", "4i", 0.1566, 0, 0.8868], ["Au", "4i", 0.2576, 0, 0.353], ["Au", "4i", 0.4831, 0, 0.7292], ["Ga", "4i", 0.3332, 0, 0.8511], ["Ge", "2a", 0, 0, 0]], "relaxed_in": "r²SCAN", "starting_structure": "a calculated one from the Alexandria database"}, "ground_state": {"method": "r²SCAN", "program": "dft", "energy_above_hull_meV_per_atom": 55, "band_gap_eV": 0.0, "band_gap_with_spin_orbit_eV": 0.0, "magnetic_order": "none"}, "notes_on_the_results": {"notes": ["HSE06 with spin–orbit coupling wasn't run, since so plain a metal would have no gap with it either."]}, "run_times": {"this_property": ["HSE06 single point with band energies (11 atoms, 80 k-points, bands at 10 k-points): 60 s on 16 vCPUs (Intel Xeon)."]}}